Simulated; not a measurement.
{"kind": "the pinning of a ferroelectric domain wall by a point defect", "material": "Hf₀.₅Zr₀.₅O₂ (ordered, in planes that alternate along c)", "phase": "the polar orthorhombic phase (Pca2₁), with its long axis a, its polar and spacer layers of oxygen stacked along b, and its polar axis c. Its non-polar parent is taken as the cubic fluorite", "condition": "on its own relaxed lattice", "wall": "180° wall on (110), with the tetragonal pattern reversed and the polar layers in register", "domains": "B is A under the operation (a,b,−c) about a cation's site of the cubic fluorite. The tetragonal pattern is the oxygen columns' alternating shift along a.", "route": "As the wall moves, the threefold oxygens pass through the cations' plane, into the next tetrahedron along c.", "defect": "Zr in place of Hf, neutral", "site": "at (0, 0, 0) of the non-polar parent's cell", "method": "Plane-wave PAW DFT at 0 K, with no applied field and no zero-point energy, in our DFT code, whose builds are named with the runs below. The main method is r²SCAN+rVV10, on whose forces the structures were relaxed. The periodic cell has 216 sites and two walls, and is 33 Å long. Its vectors are held at the clean cell's, midway through a step. The defect repeats every 8.9 Å along the wall, one to 74 Å², and every energy is for that area. One wall was put at 4 places, 3.6 Å apart. At each, the defect began on its own site, wherever the switching had carried that, and its diffusion wasn't searched. Deep in a domain the defect lies 10.0 Å or more from either wall. Each time DFT relaxed it, the learned potential PET-MAD then relaxed 11 shaken copies, and DFT tried the lowest other forms that it found, and those from the wall's other places, if any. PET-MAD also relaxed up to 10 starts each time with one nearby oxygen moved by about 1 Å. DFT tried up to three low forms from those, and any like forms from the other places, short of a hop, which lowered none of the structures. A wall's stated distance leaves out any slide or lean of under a fifth of a step. At its lowest place, the host's moves and any empty site count from a clean cell whose wall lies only about there, which can shift them by 0.1 Å or more. A climbing elastic band joins each place to the next. It began on the clean wall's path, and on another too where PET-MAD found a lower one from other orders of the moving rows. The values in r²SCAN, PBEsol, LDA and HSE06 are single points on the main method's structures, stretched to each one's own lattice, which tend to agree better than separate relaxations would. Our DFT code's energies are on a shifted 2×2×1 k-mesh, at a cutoff of 540 eV (510 in HSE06). Its search for lower electronic states was on for each of those points, which were closed shells, without spin.", "numerical_checks": "For 55 cases in AlN, GaN and ZnO, a cell of 1.5 or 2 times the area, with longer columns, changed 54 bindings by 0.012 eV on average (7% of their mean size, and 0.15 eV at most, though some under 0.04 eV rose by half or more), and one by 0.22 eV, or 46% (GaN's N vacancy with a charge of +3, which took another form in the wider cell). But the barrier through the defect, less the clean wall's, fell in 46 of the 47 that have one, on average by about 100% of its mean size, and in nine enough to change its sign. For three defects in PbTiO₃, at 2.25 times the area, those two changes were 27% and 87%. For six at HfO₂'s Pbca wall, at twice the area, they were 7% and 104%, and for a charged vacancy the second changed sign. At another of HfO₂'s (010) walls three bindings fell by 8 to 38%, most for a charged vacancy that had held the wall partway through a step. So barriers, and such bindings, hold only for the cell that is named. Other walls of fluorites, and the niobates, hadn't been compared so. In 16 cases VASP's bindings on the same structures differed by 4% on average. Three times as many shaken copies changed none of 15 defects in AlN, HfO₂ and PbTiO₃ by over 1 meV, but shakes can miss a lower form altogether. Only fluorites can have had such starts, and the method says if they did. ", "series": ["The 180° wall on (110), with the tetragonal pattern reversed and the polar layers in register, moving so that the threefold oxygens pass through the cations' plane, into the next tetrahedron along c, in Hf₀.₅Zr₀.₅O₂ (ordered, in planes that alternate along c), on its own relaxed lattice, with a defect at (0, 0, 0) of the non-polar parent's cell, in a supercell of 216 sites, changing the defect", "The 180° wall on (110), with the tetragonal pattern reversed and the polar layers in register, moving so that the threefold oxygens pass through the cations' plane, into the next tetrahedron along c, with Zr in place of a cation, neutral, at (0, 0, 0) of the non-polar parent's cell, in a supercell of 216 sites, changing the crystal"], "lab_check": "No measured wall energy, barrier or binding energy was found for HfO₂ or ZrO₂, so these values are unchecked. Of the first twelve 180° walls calculated in Hf₀.₅Zr₀.₅O₂, the main method's lowest is the one that is locally Pbca, which is the one that has been imaged (PMC8814215). That is a weak test, since earlier calculations agree. A preprint's line scans find more La at two of HfO₂'s walls than in the domains (arXiv:2603.15041), and our mark, set beforehand, was that La paired with a vacancy binds by over 0.05 eV at more than half of the walls. It does so at four of the six that were calculated, one of them by only 0.07 eV, and the other two give no binding, since the vacancy hops. That too is weak, as it tests only a sign, and our rule for telling a hop was settled after those runs.", "doubts": ["Some of these results are doubtful; see the notes after them."], "frame": "The wall lies in the xy plane, with the domain A above it and B below, and a step moves it upwards, so that B grows. From the non-polar parent, A's cations are shifted against its anions towards +x, and B's towards −x, and at a 90° wall both towards +z as well. A row is a line of atoms along x.", "meanings": "The binding energy is how far the lowest of the wall's places lies below the defect deep in the domain that it prefers. It's about zero or negative for a defect that repels the wall. The highest climb is the largest rise from any place to a later one as the wall passes, where steps beyond those calculated are taken to have the clean barrier.", "binding_energy_eV": {"r²SCAN+rVV10": 0.001, "r²SCAN": 0.001, "PBEsol": 0.0, "LDA": 0.001, "HSE06": -0.001}, "energy_deep_in_B_less_that_deep_in_A_eV": {"r²SCAN+rVV10": 0.0, "r²SCAN": -0.001, "PBEsol": 0.0, "LDA": 0.0, "HSE06": -0.001}, "clean_wall's_barrier_eV": {"r²SCAN+rVV10": 0.245, "r²SCAN": 0.262, "PBEsol": 0.256, "LDA": 0.257, "HSE06": 0.283}, "barrier_of_the_step_through_the_defect_upwards_and_downwards_eV": {"r²SCAN+rVV10": [0.202, 0.203], "r²SCAN": [0.227, 0.228], "PBEsol": [0.217, 0.217], "LDA": [0.21, 0.21], "HSE06": [0.254, 0.255]}, "highest_climb_to_pass_the_defect_upwards_and_downwards_eV": {"r²SCAN+rVV10": [0.247, 0.247], "r²SCAN": [0.263, 0.263], "PBEsol": [0.258, 0.257], "LDA": [0.259, 0.258], "HSE06": [0.284, 0.285]}, "agreement": "Every method puts the defect's binding energy to the wall within 0.02 of zero. The methods agree on the sign of the barrier of the step through the defect, as the mean of its two directions, less the clean wall's, and span 37% of the largest value. Every method puts the highest climb to pass the defect, in the harder direction, less the clean wall's barrier within 0.02 of zero.", "as_the_wall_passes": {"states": ["defect deep in A", "wall 6.4 Å below the defect", "top of band 1", "wall 2.8 Å below the defect", "top of band 2", "wall 0.9 Å above the defect", "top of band 3", "wall 4.5 Å above the defect", "defect deep in B"], "energies_eV": {"r²SCAN+rVV10": [0.0, -0.001, 0.242, 0.005, 0.207, 0.005, 0.246, 0.003, 0.0], "r²SCAN": [0.0, -0.001, 0.259, 0.006, 0.234, 0.006, 0.262, 0.002, -0.001], "PBEsol": [0.0, -0.001, 0.252, 0.004, 0.221, 0.004, 0.257, 0.002, 0.0], "LDA": [0.0, -0.001, 0.252, 0.005, 0.215, 0.005, 0.258, 0.003, 0.0], "HSE06": [0.0, 0.0, 0.281, 0.005, 0.259, 0.004, 0.284, 0.002, -0.001]}}, "in_r²SCAN+rVV10": {"clean_wall_energy_mJ_per_m2": 163, "single_domain": {"lattice_Å": {"a": 5.251, "b": 5.039, "c": 5.063}, "change_of_polarisation_as_the_wall_passes_by_Berry_phases_µC_per_cm2": 134.4}, "deep_in_A": {"Zr in place of Hf": {"distances_to_the_nearest_counter_ions_Å": [2.04, 2.13, 2.14, 2.15, 2.16, 2.24, 2.25, 3.29], "Bader_charge": 2.69}, "furthest_move_of_a_host_atom": "O, by 0.02 Å"}, "deep_in_B": {"Zr in place of Hf": {"distances_to_the_nearest_counter_ions_Å": [2.04, 2.13, 2.14, 2.15, 2.16, 2.24, 2.25, 3.29], "Bader_charge": 2.69}, "furthest_move_of_a_host_atom": "O, by 0.02 Å"}, "at_the_lowest_of_the_wall's_places": {"Zr in place of Hf": {"distances_to_the_nearest_counter_ions_Å": [2.05, 2.13, 2.13, 2.15, 2.16, 2.23, 2.24, 3.33], "Bader_charge": 2.69}, "furthest_move_of_a_host_atom": "O, by 0.02 Å"}}, "from_the_last_filled_level_to_the_first_empty_one_on_the_k-mesh_deep_in_A_deep_in_B_and_at_the_lowest_place_eV": {"r²SCAN+rVV10": [4.59, 4.59, 4.59], "HSE06": [5.71, 5.71, 5.71], "with_the_walls_and_no_defect": {"r²SCAN+rVV10": 4.6, "HSE06": 5.71}}, "structure_in_r²SCAN+rVV10": {"about": "The atoms within 3.9 Å of the defect at the lowest of the wall's places, in Å from it.", "atoms": ["Zr 0.000 0.000 0.000", "O 0.683 0.560 -1.853", "O 0.678 1.956 0.501", "O -1.273 -1.687 -0.259", "O 1.256 -0.186 1.738", "O -1.859 1.034 -0.355", "O 1.254 -1.807 -0.372", "O -1.268 -0.060 1.851", "O -1.867 -0.350 -2.737", "O 3.215 1.028 -0.358", "Zr 2.530 1.657 1.591", "Zr -2.537 1.658 1.590", "Zr 2.530 -1.866 1.469", "Zr -2.536 -1.863 1.471", "Hf -0.005 -3.514 -0.119", "Hf 0.000 0.274 3.513", "O 0.684 -2.951 1.810", "O 0.620 -1.845 -3.101", "Zr 2.531 1.635 -2.173", "Zr -2.538 1.633 -2.173", "Hf 0.012 -0.006 -3.759", "Hf -0.003 3.771 -0.121", "Zr 2.516 -2.132 -2.049"]}, "notes_on_the_results": {"doubts": ["The clean barrier in this cell is 20% above that of the same wall in its narrowest cell, for equal areas."]}, "run_times": ["r²SCAN+rVV10 relaxation of the unit cell in our DFT code, with starts or steps proposed by the learned potential PET-MAD, and its Berry phases (12 atoms): 55 s on 8 vCPUs (AMD EPYC).", "r²SCAN+rVV10 relaxations and elastic bands of a clean wall in our DFT code, with starts or steps proposed by the learned potential PET-MAD and a rough term for long-range fields (108 atoms): 1,569 s on 16 vCPUs (AMD EPYC).", "r²SCAN+rVV10 single points in our DFT code, with a search for lower electronic states, 3 runs (108 to 216 atoms): 423 to 6,911 s each on 16 vCPUs (AMD EPYC, Intel Xeon).", "r²SCAN+rVV10 relaxations and elastic bands of the clean wall in the defect's cell, in our DFT code, with starts or steps proposed by the learned potential PET-MAD (216 atoms): 3,221 s on 32 vCPUs (AMD EPYC).", "r²SCAN+rVV10 relaxations of the defect with the wall at one place, in our DFT code, with starts or steps proposed by the learned potential PET-MAD, 6 runs (216 atoms): 266 to 630 s each on 16 vCPUs (AMD EPYC, Intel Xeon).", "r²SCAN+rVV10 relaxations in our DFT code, where the defect's forms at the wall's places differed, from each other's: 5 s on 16 vCPUs (AMD EPYC).", "a search by the learned potential PET-MAD for forms of the defect with one anion moved far, and r²SCAN+rVV10 relaxations in our DFT code of any low ones, 6 runs: 77 to 172 s each on 16 vCPUs (AMD EPYC, Intel Xeon).", "r²SCAN+rVV10 elastic bands of one step of the wall, in our DFT code, with starts or steps proposed by the learned potential PET-MAD, 3 runs (216 atoms): 2,439 to 6,429 s each on 16 vCPUs (AMD EPYC, Intel Xeon).", "r²SCAN relaxation of the unit cell in our DFT code, with starts or steps proposed by the learned potential PET-MAD, and its Berry phases (12 atoms): 61 s on 8 vCPUs (AMD EPYC).", "r²SCAN single points in our DFT code, with a search for lower electronic states, 2 runs (216 atoms): 948 to 4,039 s each on 16 vCPUs (AMD EPYC, Intel Xeon).", "PBEsol relaxation of the unit cell in our DFT code, with starts or steps proposed by the learned potential PET-MAD, and its Berry phases (12 atoms): 62 s on 8 vCPUs (AMD EPYC).", "PBEsol single points in our DFT code, with a search for lower electronic states, 2 runs (216 atoms): 627 to 1,166 s each on 16 vCPUs (AMD EPYC, Intel Xeon).", "LDA relaxation of the unit cell in our DFT code, with starts or steps proposed by the learned potential PET-MAD, and its Berry phases (12 atoms): 55 s on 8 vCPUs (AMD EPYC).", "LDA single points in our DFT code, with a search for lower electronic states, 2 runs (216 atoms): 319 to 647 s each on 16 vCPUs (AMD EPYC, Intel Xeon).", "HSE06 relaxation of the unit cell in our DFT code, with starts or steps proposed by the learned potential PET-MAD (12 atoms): 60 s on 8 vCPUs (AMD EPYC).", "HSE06 single points in our DFT code, with a search for lower electronic states (216 atoms): 140 s on one H100.", "HSE06 single points in our DFT code, with a search for lower electronic states (216 atoms): 7,993 s on 32 vCPUs (Intel Xeon)."]}